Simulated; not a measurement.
{"formula": "Ni3Ir", "space_group": "I4/mmm", "property": "plasma frequency and Fermi velocity", "method": {"name": "r²SCAN", "program": "The DFT code and BoltzTraP2 26.3.1", "known_error": "In our tests on 28 metals, its plasma frequencies missed the measured ones by 13% in the median and were mostly too high, most of all in the magnets Fe and FeSn, at 1.7 and 2.6 times the measured."}, "notes": ["BoltzTraP2 interpolated the bands from 2555 irreducible k-points. The sums over the Fermi surface are at 300 K, without spin–orbit coupling. The plasma frequency is Drude's, unscreened. All electrons are taken to have one mean free path λ, which isn't calculated. Correlations that make electrons heavier are left out.", "These are the figures of the magnetic order that is given, and can change much with that order.", "The remaining notes are on the crystal's structure and ground state.", "The magnetic orders were compared without spin–orbit coupling, which is strong on Ir, and can change which is lowest.", "r²SCAN can give a metal moments that are too large, or that the real one lacks, and can choose the wrong order."], "structure": {"cell": {"a": 3.579, "c": 7.241}, "sites": [["Ni", "2a", 0, 0, 0], ["Ni", "4d", 0, 0.5, 0.25], ["Ir", "2b", 0, 0, 0.5]], "relaxed_in": "r²SCAN", "starting_structure": "a calculated one from the Alexandria database"}, "values": {"plasma_frequency_eV": 5.24, "rms_fermi_velocity_1e5_m_per_s": 3.26, "resistivity_times_mean_free_path_1e-16_ohm_m2": 6.83, "lowest_plasma_frequency_eV": 4.01, "highest_plasma_frequency_eV": 5.76, "resistivity_times_mean_free_path_along_best_axis_1e-16_ohm_m2": 5.9, "resistivity_times_mean_free_path_along_worst_axis_1e-16_ohm_m2": 9.97, "spin_polarisation_of_current_percent": 6}, "ground_state": {"method": "r²SCAN", "program": "dft", "energy_above_hull_meV_per_atom": 24, "magnetic_order": "ferromagnetic"}, "notes_on_the_results": {"notes": ["The plasma frequency is 5.76 eV in the ab plane and 4.01 along c, with a root mean square of 5.24.", "The resistivity times λ is 5.90 × 10⁻¹⁶ Ω m² in the ab plane and 9.97 along c, with a harmonic mean of 6.83.", "The mean plasma frequency is 3.82 eV for the majority spin and 3.58 eV for the minority spin, which add in squares. In these sums the two spins have 0.29 and 0.86 states per eV and atom, with root-mean-square velocities of 4.76 and 2.58 × 10⁵ m/s. With one relaxation time, the current's spin polarisation is 6%, in favour of the majority spin.", "The remaining notes are on the crystal's structure and ground state.", "Another structure of this formula, one from Alexandria in space group Pnma, lies 9 meV per atom below the crystal."]}, "run_times": {"this_property": ["r²SCAN single point with band energies, 10 runs (4 atoms, 4,800 k-points, spin-polarised): from 11 s (bands at 153 k-points) to 25 s (bands at 852 k-points) on 16 vCPUs (AMD EPYC), summing to 2.7 min.", "BoltzTraP2, band interpolation and Boltzmann transport, 4 runs (4 atoms, 14 bands): from 14 s (153 irreducible k-points) to 65 s (2,555 irreducible k-points) on 4 vCPUs (AMD EPYC), summing to 2.1 min.", "Together these used 52 vCPU-minutes."]}}